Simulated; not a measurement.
{"formula": "NiNb2Te2O10", "space_group": "P-1", "property": "relaxed structure and formation energy", "method": {"name": "r²SCAN+U (U = 2.4 eV on Ni)", "program": "dft", "known_error": "On oxides and halides with a U in our tests, it missed measured formation enthalpies by 0.03 eV per atom and volumes by 1% on average. Its competing phases and elements may have used any of our builds. Put on one zero, their energies agreed within 0.13 meV per atom in nine of ten, but about one magnetic run in fifty ended in another state."}, "notes": ["The values with spin–orbit coupling rest on a further run, with no atom moved and the spins started along c. All the others leave it out.", "The hull is built from a list of measured and predicted phases of these elements, in the same method. Most of those were relaxed by a learned potential and then loosely by DFT, which in a few left the potential's cell as it was.", "The energies of the metals with a U, and of O₂, F₂ and Cl₂, each have a shift that is fitted to measured formation enthalpies.", "A label such as O1 counts that element's sites, in the structure's order.", "Our list of phases has no other structure of this formula, so none was compared.", "Its gap is called direct or indirect in the zone of the magnetic cell, which is twice as large as the crystal's primitive cell and folds its bands.", "In our tests on oxides of divalent Mn or Ni, the gap in r²SCAN with a U was mostly too narrow, by up to 1.8 eV.", "r²SCAN+U can choose the wrong magnetic order, or give one to a crystal that really has none."], "caution": "Some of these results are doubtful; see the notes after them.", "values": {"formation_energy_eV_per_atom": -2.045, "energy_above_hull_meV_per_atom": 10, "band_gap_eV": 3.17, "gap_is_direct": false, "least_direct_gap_eV": 3.2, "density_g_per_cm3": 5.73, "volume_Å3_per_atom": 12.74, "magnetic_order": "antiferromagnetic", "kind_of_order_is_decided_in_this_method": true, "net_moment_μB_per_formula_unit": 0.0, "formation_energy_with_spin_orbit_eV_per_atom": -2.037, "band_gap_with_spin_orbit_eV": 3.14, "dimensions_of_bonding": 3, "is_polar": false, "nearest_neighbours_Å": {"Nb–O": 1.8, "Te–O": 1.9, "Ni–O": 2.05}, "neighbours": {"Ni": "6 O (2 at 2.05, 2 at 2.07 and 2 at 2.19 Å) [NiO₆ octahedron, angles 82 to 98°]", "Nb": "6 O at 1.80 to 2.23 Å [NbO₆ octahedron, uneven bonds, angles 75 to 104°]", "Te": "4 O at 1.90 to 2.23 Å", "O1": "2 Nb at 1.89 and 2.23 Å and 1 Ni at 2.05 Å", "O2": "1 Te at 1.91 Å and 1 Nb at 1.94 Å (Te–O–Nb 138°)", "O3": "2 Te at 1.90 and 2.23 Å and 1 Ni at 2.19 Å", "O4": "1 Nb at 1.80 Å and 1 Ni at 2.07 Å (Nb–O–Ni 135°)", "O5": "1 Te at 2.00 Å and 2 Nb at 2.07 and 2.16 Å"}, "shortest_distances_of_other_pairs_Å": {"Nb–Nb": 3.23, "Ni–Nb": 3.44}, "lowest_mixture_of_other_formulas": [{"formula": "Nb2Te4O13", "space_group": "P-1", "share_of_atoms": 0.461, "formation_energy_eV_per_atom": -1.846, "structure_is_from": "the Materials Project"}, {"formula": "NiNb2O6", "space_group": "Pbcn", "share_of_atoms": 0.382, "formation_energy_eV_per_atom": -2.65, "structure_is_from": "the Materials Project"}, {"formula": "Ni2Te3O8", "space_group": "C2/c", "share_of_atoms": 0.158, "formation_energy_eV_per_atom": -1.225, "structure_is_from": "the Materials Project"}], "energy_above_that_mixture_meV_per_atom": 10}, "structure": {"cell": {"a": 4.976, "b": 6.581, "c": 6.621, "alpha": 83.35, "beta": 71.04, "gamma": 68.72}, "sites": [["Ni", "1a", 0, 0, 0], ["Nb", "2i", 0.3535, 0.3814, 0.8713], ["Te", "2i", 0.2761, 0.2078, 0.4044], ["O", "2i", 0.019, 0.2995, 0.0345], ["O", "2i", 0.28, 0.4006, 0.5975], ["O", "2i", 0.3072, 0.9693, 0.6722], ["O", "2i", 0.3259, 0.8681, 0.1547], ["O", "2i", 0.3967, 0.4153, 0.1794]], "relaxed_in": "r²SCAN+U (U = 2.4 eV on Ni)", "before_relaxation": {"source": "a calculated one from the Open Quantum Materials Database", "space_group": "P-1", "cell": {"a": 4.872, "b": 6.428, "c": 6.504, "alpha": 84.17, "beta": 71.87, "gamma": 69.05}, "sites": [["Ni", "1a", 0, 0, 0], ["Nb", "2i", 0.3555, 0.3869, 0.8586], ["Te", "2i", 0.2565, 0.194, 0.3985], ["O", "2i", 0.0174, 0.2956, 0.0366], ["O", "2i", 0.2598, 0.4116, 0.5901], ["O", "2i", 0.3043, 0.9663, 0.6674], ["O", "2i", 0.3144, 0.8814, 0.1772], ["O", "2i", 0.3989, 0.4082, 0.1739]]}}, "notes_on_the_results": {"notes": ["DFT reaches this structure both by itself and after a learned potential has taken the relaxation's first steps. No distortion of lower symmetry was looked for, except any that an order of spins or orbitals brings, so the crystal may be unstable against one.", "Through its 6 O, Ni shares corners with 6 Nb and 4 Te. Through its 6 O, Nb shares edges with 2 Nb, and corners with 3 Ni and 3 Te. Through its 4 O, Te shares an edge with 1 Te, and corners with 2 Ni and 3 Nb.", "The formation energy is relative to Ni's fitted energy, bcc Nb, trigonal Te and O₂'s fitted energy.", "In rougher runs, whose k-points may differ, another magnetic order lies only 1.9 meV per Ni above the one that is given, and has a gap in r²SCAN+U that is about 0.3 eV narrower.", "Occupations of the d shells' natural orbitals, out of 1 for each spin, with U = 2.4 eV on Ni: Ni, majority 1.00 × 3, 0.99 × 2 and minority 1.00, 0.99 × 2, 0.14, 0.11."]}, "run_times": {"relaxation_and_ground_state": ["The learned potential PET-OMat, first guess at the structure, which DFT may not use (15 atoms): 9 s on 4 vCPUs (AMD EPYC).", "r²SCAN+U single point, 11 runs (spin-polarised): from 8 s (30 atoms, 16 k-points, light settings) to 30 s (30 atoms, 120 k-points) on 16 vCPUs (AMD EPYC), summing to 2.4 min.", "r²SCAN+U single point, 6 runs (15 atoms, light settings): from 7 s (36 k-points) to 13 s (32 k-points, spin-polarised) on 4 vCPUs (AMD EPYC), summing to 64 s.", "r²SCAN+U relaxation, 2 runs (15 atoms, spin-polarised, 8 steps): 14 s (36 k-points) and 22 s (60 k-points) on 16 vCPUs (AMD EPYC).", "r²SCAN+U single point with band energies, 3 runs (30 atoms, spin-polarised): from 14 s (16 k-points, bands at 13 k-points) to 51 s (120 k-points, bands at 101 k-points) on 16 vCPUs (AMD EPYC), summing to 1.8 min.", "r²SCAN+U+SOC single point with band energies (30 atoms, 16 k-points, bands at 13 k-points): 53 s on 16 vCPUs (AMD EPYC).", "Together these used 96 vCPU-minutes."]}}